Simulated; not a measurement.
{"formula": "CaAl2O(BO3)2", "space_group": "R-3c", "property": "point defect", "of": {"defect": "Si on Al's site"}, "method": {"name": "r²SCAN supercell at one k-point, searched from several starting structures in PBEsol, corrected for its size, and set against HSE06's band edges", "program": "VASP 6.6.1, with our DFT code for the band edges and the permittivity, and pydefect 0.10.1 for the correction"}, "notes": ["Charges from +1 to −1 were calculated, in a supercell of 96 atoms whose images lie 9.6 Å apart. There, at one mean-value k-point, away from Γ, VASP relaxed twelve defect structures with PBEsol, and then, with r²SCAN, the best at each charge that the defect held. A relaxation stops, often at its first step in the second functional, once it is predicted to gain under 4 meV more in the first or 8 meV in the second, and that gain is counted. One that runs out of steps may have up to 50 meV left. The size correction (after Kumagai and Oba) uses a static permittivity of 4.1 to 6.3 by axis.", "The remaining notes are on the crystal's structure and ground state.", "The gap in r²SCAN is typically 20 to 30% too narrow, by our tests."], "caution": "Some of these results are doubtful; see the notes after them.", "structure": {"cell": {"a": 4.821, "c": 46.675}, "sites": [["Ca", "6b", 0, 0, 0], ["Al", "12c", 0, 0, 0.2141], ["B", "12c", 0, 0, 0.1343], ["O", "6a", 0, 0, 0.25], ["O", "36f", 0.0316, 0.4032, 0.0314]], "relaxed_in": "r²SCAN", "starting_structure": "a calculated one from the Materials Project"}, "values": {"host_band_gap_eV": 6.59, "stable_charges": [1, 0, -1], "transition_levels": [{"charges": "+1/0", "above_valence_band_eV": 5.05, "below_conduction_band_eV": 1.54, "kind": "electron localised at the defect"}, {"charges": "0/-1", "above_valence_band_eV": null, "below_conduction_band_eV": null}], "formation_energy_with_fermi_level_at_valence_band_top_eV": {"+1": -3.43, "0": 1.62, "-1": 7.89}, "formation_energy_with_fermi_level_in_mid_gap_eV": -0.14, "growth_for_these_energies": {"favours_the_defect": "most", "chemical_potentials_from_elements_at_0_K_eV": {"Si": -0.68, "Al": -1.76}, "in_equilibrium_with": ["the phases into which the crystal would decompose, in its place", "solid Al₂O₃ from the Materials Project", "solid CaB₂O₄ from the Materials Project", "solid B₆O from the Materials Project", "solid CaAlB₃O₇ from the Materials Project", "solid Ca₃Al₂Si₃O₁₂ from the Materials Project"]}, "unpaired_electrons": {"+1": 0, "0": 1, "-1": 0}, "capture_of_a_carrier": {"charge_before": 0, "captures": "hole", "zero_phonon_line_eV": 5.05, "relaxation_energy_eV": 2.53, "mean_phonon_energy_meV": 93, "huang_rhys_factor": 27.2, "classical_barrier_to_nonradiative_capture_eV": 0.63, "emission_peak_if_radiative_eV": 2.52, "emission_width_at_300_K_eV": 1.17}}, "ground_state": {"method": "r²SCAN", "program": "our DFT code", "energy_above_hull_meV_per_atom": 20, "magnetic_order": "none"}, "notes_on_the_results": {"notes": ["Aligned by the mean electrostatic potential, HSE06's valence-band top lies 0.81 eV below r²SCAN's, and its conduction-band bottom 0.31 eV above r²SCAN's, whose gap is 5.47 eV with the supercell's settings. Unless it is said below, a deep level stays put while those edges move, so its depth changes by that edge's shift.", "At the level (+1/0) the electron is localised on a single B (one with 3 O neighbours). Its energy is taken from the orbital that it fills, in the distorted cell with that orbital empty, since r²SCAN would spread it out, and moves with the conduction-band bottom from r²SCAN to HSE06. The level (0/−1) isn't settled, since if the localised electron comes out too deep, it comes out too near the conduction band. The crossing (+1/−1) doesn't depend on that, and lies 5.66 eV above the valence-band top.", "At a charge of +1, it has 4 O at 1.57 to 1.66 Å, where Al had 4 O at 1.68 to 1.78 Å. At a charge of −1, it has 3 O at 1.66 to 1.80 Å, where Al had 4 O at 1.68 to 1.78 Å (of which 1 O is now 3.51 Å away), and lies 1.4 Å off the site, and one O atom has moved 0.9 Å off its site. At a charge of 0 the defect has the localised electron. 54% of its orbital is on one B, with 38% in all on three O nearby. The B's 3 bonds to O, of 1.36 to 1.42 Å, lengthen by between 0.09 and 0.13 Å. The B moves 0.48 Å out of the plane of those three.", "These energies put the crystal 20 meV per atom above its competing phases of other formulas, which is within the functional's error, so it is taken as level with them, which narrows the chemical potentials' range or fixes them.", "At a charge of 0 the defect can capture a hole from the valence-band top, which frees 5.05 eV. The atoms then move, by 3.2 amu^½ Å in mass-weighted distance, and give 2.53 eV to phonons, so the emission peaks at 2.52 eV. Of that relaxation, 0.39 eV is the correction for the cell's size, mostly for the ions' polarisation beyond it. The motion and its forces are only those within the cell. By the forces that set off that motion, the phonons' mean energy is 93 meV, and so the Huang–Rhys factor is 27. That makes the band 1.14 eV wide at half its height in the cold, and 1.17 eV at 300 K. The two states' parabolas cross 0.63 eV up, which is the classical barrier to capture without light. Any error in HSE06's gap passes into these energies. Stiff modes rule the phonons' mean energy, so the Huang–Rhys factor is a lower bound. The hole is taken from its band's edge, though by this method it first traps itself in this crystal, by 1.25 eV, which would lower the zero-phonon line by as much. In our tests in GaN, this method's emission peaks were 0.15 to 0.9 eV too low.", "By this method an electron also traps itself in the perfect crystal, by 0.39 eV, so no more than the rest of its depth binds it to the defect.", "These numbers aren't settled, and are only for information. Counted from the valence-band top, the runs put the level (0/−1) at 6.28 eV.", "O₂ is taken as no richer than at 1000 K and 1 bar, and all else is at 0 K. With the Fermi level less than 3.43 eV above the valence-band top its energy is below zero, so it would form until it had pushed the Fermi level back.", "The charge 0 may not be stable, since its electron moves with a band edge that may lie far beyond HSE06's. Only the nearest neighbours are listed, so longer bonds may be left out. HSE06 often makes so wide a gap too narrow, by a few tenths of an eV or, in the widest, by over 2 eV, so levels may lie further from one edge or both than is given, and one just inside the true gap may be missed. The edges' error also passes into the formation energies of charged states, and of those with a shallow or localised carrier."], "on_the_method": {"known_error": "Twenty donors' levels were 0.15 eV from measured ones on average, but the seven deeper than 0.1 eV were 0.4 off and the worst 1.4; formation energies were 0.5 eV off for Schottky and Frenkel pairs, nearly all in halides, and a like calculation of neutral oxygen vacancies was 0.8 eV off."}}, "run_times": {"this_property": ["Our DFT code, r²SCAN single point (24 atoms, 49 k-points): 8 s on 4 vCPUs (Intel Xeon 6975P-C).", "Our DFT code, HSE06 single point (24 atoms, 16 k-points): 17 s on 16 vCPUs (AMD EPYC).", "Our DFT code, r²SCAN single point with band energies (24 atoms, 100 k-points, bands at 4 k-points): 10 s on 4 vCPUs (AMD EPYC).", "Our DFT code, r²SCAN DFPT Γ-point phonons, permittivity and Born charges with their ground state (24 atoms, 49 k-points, further k-points of its own for the field's response): 34 s on 16 vCPUs (AMD EPYC).", "pydefect, finite-size charge corrections, 17 runs: 2 to 4 s each on 4 vCPUs, summing to 47 s.", "Its runs, timed or not, include those on the perfect crystal, and any on an element, but not those behind its hull of competing phases."]}}